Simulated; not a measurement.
{"material": "Pm-3m Cu₃Au(110) on Pm-3m AuZn(110)", "family": "joints between two conductors", "design": {"substrate": "AuZn", "film": "Cu3Au", "fit": 1}, "method": "One abrupt interface between two stoichiometric slabs in vacuum, at 0 K, with the film strained to the substrate. Indices are on the axes of each space group's standard setting. Each crystal was relaxed beforehand in r²SCAN+rVV10 in VASP. The learned potential PET-MAD ranked its faces and endings, and with D3 chose the arrangement, and but for magnetic metals and some other magnets set the film's thinning and inner displacements and each slab's far face, which DFT holds as they are. r²SCAN+rVV10 in our DFT code (PAW, 480 eV, dipole correction) relaxed up to 6 Å on each side of the interface, and the same atoms of each slab alone, for up to three pairs of endings. The values are those of the pair with the highest work of separation less the cost of its two cuts, which is the potential's less what the bare slabs gain in DFT.", "check_against_measurements": {"summary": "The works were compared with published values for 30 pairs. The 6 pairs of solid elements, whose values rest on estimated surface energies, were 0.27 J/m² off (root mean square), but the 24 of a metal on a carbide, nitride or boride, mostly measured as liquid drops and then raised by 28% (the median by which the solid metals' calculated surface energies exceed their liquids' measured surface tensions), were 1.3 J/m² too high on average, and their differences hardly beat predicting none (1.15 against 1.26 J/m²). The work functions of 41 faces, nearly all of elements, were 0.31 eV off, and 0.11 eV too low on average. Works between other compounds, and the distance, are unchecked. About a fifth of the library was added after this comparison: most of its magnets, ordered alloys and semimetals, every crystal of over 24 atoms, and those with Pr, Nd or a noble gas.", "properties": {"work of separation": {"bar": "missed, with an error in a change of 1.18 J/m², against a bar of 0.45 and 1.44 for predicting no change", "least_change_taken_as_resolved": "1.45 J/m²"}, "contact potential": {"bar": "missed, with an error in a change of 0.41 eV, against a bar of 0.30 and 0.82 for predicting no change", "least_change_taken_as_resolved": "0.45 eV"}}}, "warnings": ["Nothing tests how far the two crystals would react in time, or whether this interface could be grown. Other faces, endings or oxygen contents can give very different values."], "caution": "Some of these results are doubtful; see the notes after them.", "substrate": {"formula": "AuZn", "space_group": "Pm-3m", "lattice_lengths_A": [3.14, 3.14, 3.14], "face": "(110)", "cells_in_the_ending": 1, "outer_planes_before_relaxing": "AuZn, AuZn at 2.2 Å", "on_the_relaxed_bare_face": "each element's outermost atom lies at a depth of 0.0 Å for Zn and 0.1 Å for Au", "bare_work_function_eV": 4.98}, "film": {"formula": "Cu3Au", "space_group": "Pm-3m", "lattice_lengths_A": [3.726, 3.726, 3.726], "face": "(110)", "cells_in_the_ending": 1, "outer_planes_before_relaxing": "Cu₂, CuAu at 1.3 Å, Cu₂ at 2.6 Å", "on_the_relaxed_bare_face": "each element's outermost atom lies at a depth of 0.0 Å for Cu and 1.0 Å for Au", "note": "The lattice lengths are the unstrained crystal's, and the bare levels the strained film's.", "bare_work_function_eV": 4.45}, "fit": "2 cells of Cu₃Au(110) on 3 of AuZn(110), with [1-10] along [1-11], in 41.8 Å² and 76 atoms; the film is strained by +3.2% and +3.2% in the plane and −2.0% along its normal", "values": {"work_of_separation_J_per_m2": 2.68, "shortest_distance_across_A": 2.42, "contact_potential_eV": -0.54}, "standard_errors": {"work_of_separation_J_per_m2": 0.03, "contact_potential_eV": 0.07, "shortest_distance_across_A": 0.05}, "definitions": {"work_of_separation_J_per_m2": "The energy to part the interface into two relaxed slabs, with the film still strained.", "shortest_distance_across_A": "The shortest distance between an atom of the substrate and one of the film.", "contact_potential_eV": "The film's work function less the substrate's, on the bare faces that join.", "standard_errors": "Rough allowances for tied endings, a field in a slab, charge in r²SCAN's bands or a semimetal's gap on the k-mesh. They aren't statistical, and leave out the method's own error."}, "search": ["the learned potential PET-MAD, with D3's dispersion, relaxed 32 placings of 2 pairs of endings, and has a work of separation of 2.86 J/m² for this one", "AuZn ends, before relaxing and in one cell of its face, in AuZn, AuZn at 2.2 Å", "Cu₃Au ends, before relaxing and in one cell of its face, in Cu₂, CuAu at 1.3 Å, Cu₂ at 2.6 Å"], "other_endings": ["in the same DFT with Cu₃Au ending in CuAu, Cu₂ at 1.3 Å, CuAu at 2.6 Å, which ranks 0.07 J/m² behind: contact potential −0.39 eV and work of separation 2.62 J/m², with a bare work function of 4.59 eV for Cu₃Au and Au–Zn nearest across (its joined cell's furthest atom, of Au, moved 1.47 Å; less sure, for a rearranged joined cell)", "another pair of endings ties with the first, in this ranking or in the potential's alone, so its values could have come first"], "bonding": "shortest distance across 2.42 Å (Cu–Zn, the film's atom first); contacts within 1.17 times their covalent radii and 0.7 Å of both atoms' shortest: Cu–Zn 16.7 per nm² at 2.42–2.85 Å, Cu–Au 23.9 per nm² at 2.53–2.99 Å, Au–Zn 4.8 per nm² at 2.73–2.82 Å", "structure": {"cell_A": [[3.14, 4.44, 0.0], [-6.28, 4.44, 0.0], [0.0, 0.0, 38.4]], "symbols": "Au Zn Au Zn Au Zn Au Zn Au Zn Au Zn Au Zn Au Zn Au Zn Au Zn Au Zn Au Zn Au Zn Au Zn Au Zn Au Zn Au Zn Au Zn Cu Au Cu Cu Cu Au Cu Cu Cu Au Cu Cu Cu Au Cu Cu Cu Au Cu Cu Cu Au Cu Cu Cu Au Cu Cu Cu Au Cu Cu Cu Au Cu Cu Cu Au Cu Cu", "substrate_atoms": 36, "positions_from_the_learned_potential_A": [[-3.14, 6.66, 7.11], [-1.57, 4.44, 7.02], [-3.14, 4.44, 9.33], [-1.57, 6.66, 9.29], [-3.14, 6.66, 11.51], [-1.57, 4.44, 11.51], [-3.19, 4.36, 13.74], [-1.63, 6.58, 13.76], [-3.38, 6.46, 15.87], [-1.38, 4.38, 15.81], [-3.0, 4.24, 17.82], [-1.53, 6.47, 17.78], [-0.0, 2.22, 7.11], [-4.71, 4.44, 7.02], [-3.14, 8.88, 9.33], [1.57, 2.22, 9.29], [-0.0, 2.22, 11.51], [-4.71, 4.44, 11.51], [3.05, 4.32, 13.76], [1.44, 2.11, 13.72], [-0.06, 2.04, 16.17], [-4.86, 4.18, 15.91], [-3.18, 8.34, 18.17], [-4.71, 6.1, 18.35], [-0.0, 6.66, 7.11], [1.57, 4.44, 7.02], [-0.0, 4.44, 9.33], [-1.57, 2.22, 9.29], [-0.0, 6.66, 11.51], [1.57, 4.44, 11.51], [0.1, 4.5, 13.66], [-1.42, 2.27, 13.7], [-2.96, 2.13, 15.79], [1.45, 4.26, 16.1], [0.68, 5.46, 18.5], [-0.74, 3.17, 18.52], [0.45, 5.47, 31.34], [-1.12, 3.25, 31.38], [-1.9, 5.48, 30.19], [-3.48, 3.24, 30.19], [-1.13, 3.25, 28.85], [0.44, 5.47, 28.83], [-3.48, 3.26, 27.58], [-1.92, 5.47, 27.58], [0.44, 5.47, 26.3], [-1.13, 3.25, 26.3], [-1.91, 5.47, 25.0], [-3.48, 3.25, 25.0], [-1.14, 3.26, 23.75], [0.44, 5.48, 23.73], [-3.48, 3.29, 22.47], [-1.91, 5.51, 22.45], [0.46, 5.48, 21.16], [-1.14, 3.27, 21.2], [-1.86, 5.41, 19.94], [-3.58, 3.06, 20.01], [-2.69, 7.69, 31.34], [-4.26, 5.47, 31.38], [1.24, 3.26, 30.19], [-0.34, 1.02, 30.19], [-4.27, 5.47, 28.85], [-2.7, 7.69, 28.83], [-0.34, 1.04, 27.58], [1.22, 3.25, 27.58], [-2.7, 7.69, 26.3], [-4.27, 5.47, 26.3], [1.23, 3.25, 25.0], [-0.34, 1.03, 25.0], [-4.26, 5.47, 23.7], [-2.69, 7.69, 23.71], [-0.32, 1.03, 22.49], [1.23, 3.22, 22.5], [-2.69, 7.71, 21.05], [-4.22, 5.47, 21.08], [1.28, 3.39, 20.05], [-0.31, 1.13, 20.04]], "relaxed_positions_A": [[-3.14, 6.66, 7.11], [-1.57, 4.44, 7.02], [-3.14, 4.44, 9.33], [-1.57, 6.66, 9.29], [-3.14, 6.66, 11.51], [-1.57, 4.44, 11.51], [-3.2, 4.35, 13.75], [-1.65, 6.59, 13.79], [-3.39, 6.45, 15.91], [-1.39, 4.37, 15.85], [-3.01, 4.24, 17.86], [-1.53, 6.47, 17.84], [-0.0, 2.22, 7.11], [-4.71, 4.44, 7.02], [-3.14, 8.88, 9.33], [1.57, 2.22, 9.29], [0.0, 2.22, 11.51], [-4.71, 4.44, 11.51], [3.04, 4.33, 13.81], [1.44, 2.11, 13.75], [-0.06, 2.02, 16.22], [-4.87, 4.16, 15.96], [-3.16, 8.36, 18.23], [-4.7, 6.12, 18.43], [-0.0, 6.66, 7.11], [1.57, 4.44, 7.02], [-0.0, 4.44, 9.33], [-1.57, 2.22, 9.29], [0.0, 6.66, 11.51], [1.57, 4.44, 11.51], [0.1, 4.53, 13.68], [-1.41, 2.28, 13.74], [-2.97, 2.12, 15.82], [1.41, 4.25, 16.2], [0.71, 5.5, 18.58], [-0.72, 3.2, 18.57], [0.45, 5.48, 31.42], [-1.12, 3.26, 31.46], [-1.9, 5.48, 30.27], [-3.48, 3.25, 30.27], [-1.12, 3.26, 28.93], [0.45, 5.48, 28.91], [-3.47, 3.26, 27.67], [-1.91, 5.47, 27.67], [0.45, 5.48, 26.38], [-1.12, 3.26, 26.38], [-1.91, 5.48, 25.09], [-3.48, 3.26, 25.09], [-1.13, 3.26, 23.81], [0.45, 5.48, 23.8], [-3.48, 3.29, 22.55], [-1.89, 5.51, 22.52], [0.46, 5.49, 21.24], [-1.13, 3.28, 21.27], [-1.82, 5.41, 19.99], [-3.56, 3.07, 20.07], [-2.69, 7.7, 31.42], [-4.26, 5.48, 31.46], [1.24, 3.26, 30.27], [-0.34, 1.03, 30.27], [-4.26, 5.48, 28.93], [-2.69, 7.7, 28.91], [-0.33, 1.04, 27.67], [1.23, 3.25, 27.67], [-2.69, 7.7, 26.38], [-4.26, 5.48, 26.38], [1.23, 3.26, 25.09], [-0.34, 1.04, 25.09], [-4.26, 5.48, 23.76], [-2.69, 7.7, 23.77], [-0.31, 1.03, 22.57], [1.23, 3.23, 22.57], [-2.68, 7.71, 21.11], [-4.19, 5.48, 21.13], [1.3, 3.42, 20.12], [-0.3, 1.14, 20.11]], "largest_force_eV_per_A": 0.018}, "notes_on_the_results": {"warnings": ["The joined cell has rearranged, moving an atom of Zn in AuZn by 1.4 Å, and another search could end elsewhere."]}, "run_times": ["structure search with the learned potential PET-MAD and D3 (76 atoms): 96 s on 16 vCPUs (Intel Xeon).", "r²SCAN+rVV10 relaxation of a slab in our DFT code, 5 runs (36 to 76 atoms): 88 to 324 s each on 16 vCPUs (Intel Xeon).", "r²SCAN+rVV10 single point of a slab in our DFT code, 5 runs (36 to 76 atoms): 36 to 282 s each on 16 vCPUs (AMD EPYC, Intel Xeon)."]}